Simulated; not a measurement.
{"formula": "Cu3NbSe4", "space_group": "P-43m", "property": "an insulator's quasiparticle gap, as photoemission measures it", "method": {"name": "G₀W₀, starting from the crystal as relaxed in r²SCAN", "program": "dft", "settings": {"start": "HSE06"}, "as_run": ["G₀W₀ from HSE06, by the DFT code, on the structure that r²SCAN relaxed in the DFT code, with the screening's full dependence on frequency and without spin–orbit coupling or phonons."], "by_quantity": ["band gap, least direct gap: G₀W₀ from HSE06"], "in_general": "One step of many-body perturbation theory corrects a starting functional's band edges for screened exchange and correlation. Excitons, phonons and spin–orbit coupling, which usually lower absorption edges, are left out. Started from r²SCAN it averaged 0.1 eV above 24 simple solids' measured gaps, and started from HSE06 0.3, scattering by 0.2. Those tests extrapolated the basis, where this calculation takes the DFT code's correction for it, and their errors needn't hold where compact d or f levels form a band edge. The DFT code calculates the quasiparticle levels. Our own scripts extrapolate them in k-points, apply the DFT code's correction for the incomplete basis, interpolate the corrections onto the crystal's denser bands, and for heavy atoms may estimate spin–orbit coupling from its effect in r²SCAN."}, "notes": ["G₀W₀ from HSE06, by the DFT code, on the structure that r²SCAN relaxed in the DFT code, with the screening's full dependence on frequency and without spin–orbit coupling or phonons."], "caution": "Some of these results are doubtful; see the notes after them.", "structure": {"cell": {"a": 5.663}, "sites": [["Cu", "3c", 0, 0.5, 0.5], ["Nb", "1b", 0.5, 0.5, 0.5], ["Se", "4e", 0.2505, 0.2505, 0.2505]], "relaxed_in": "r²SCAN", "starting_structure": "a calculated one from the Materials Project"}, "values": {"band_gap_by_G₀W₀_from_HSE06_in_eV": 2.51, "least_direct_gap_by_G₀W₀_from_HSE06_in_eV": 3.01, "excess_of_the_least_direct_gap_over_the_band_gap_by_G₀W₀_from_HSE06_in_eV": 0.5}, "notes_on_the_results": {"notes": ["Band gap by G₀W₀: 2.51 eV, indirect, from R to X. The least direct gap is 3.01 eV, at X.", "In HSE06, G₀W₀'s two edge states lie 2.20 eV apart. With bare exact exchange in place of HSE06's exchange and correlation they would lie 9.0 eV apart, so screening takes back 6.5 eV. The quasiparticles' weights Z are 0.76 at the top and 0.77 at the bottom.", "Convergence: 32 k-points, with the screening and the empty bands cut off at 100 eV, give an unconverged 2.44 eV between the final edge states. Extrapolating the mesh, from 16 and 32 points, changes that by −0.01 eV. The DFT code's own correction for the incomplete basis, taken from two further runs on that finer mesh, one without it and one with it and with the program's own choice of bands and screening cutoff, changes those states' separation by +0.08 eV. The numerical error is about ±0.25 eV, mostly from the basis. That error's share from the basis isn't measured for this crystal, but is taken as 40% of the correction, and at least 0.25 eV.", "The compact d levels of Cu converge very slowly with the basis in GW, so where they form a band edge, the gap rests on the DFT code's correction for that basis, and may be off by a few tenths of an eV. Spin–orbit coupling changes r²SCAN's gap by under 0.02 eV."], "on_the_method": {"caveats": ["The compact d levels of Cu converge very slowly with the basis in GW, so where they form a band edge, the gap rests on the DFT code's correction for that basis, and may be off by a few tenths of an eV.", "The numerical error is about ±0.25 eV, mostly from the basis. That error's share from the basis isn't measured for this crystal, but is taken as 40% of the correction, and at least 0.25 eV."], "uncertainty_of_the_calculation": {"band gap": "0.25 eV"}}}, "run_times": {"this_calculation": ["G₀W₀@HSE06 quasiparticle energies with their ground state, 2 runs (8 atoms, 479 bands, 100 eV screening cutoff): 61 s (16 k-points) and 88 s (32 k-points) on 4 vCPUs (AMD EPYC).", "G₀W₀@HSE06 quasiparticle energies without the basis correction, with their ground state (8 atoms, 32 k-points, 479 bands, 100 eV screening cutoff): 60 s on 4 vCPUs (AMD EPYC).", "G₀W₀@HSE06 quasiparticle energies with the basis correction, with their ground state (8 atoms, 32 k-points, 328 bands, 101 eV screening cutoff): 52 s on 4 vCPUs (AMD EPYC).", "r²SCAN single point with band energies (8 atoms, 54 k-points, bands at 3 k-points): 7 s on 4 vCPUs (AMD EPYC).", "r²SCAN+SOC single point with band energies (8 atoms, 54 k-points, with a search for the band edges over many further k-points): 9 s on 16 vCPUs (AMD EPYC).", "Together these used 20 vCPU-minutes."]}}